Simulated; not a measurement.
{"formula": "CuSiO3·H2O", "space_group": "R-3", "property": "relaxed structure and ground state", "method": {"name": "LAK", "program": "VASP 6.6.1", "in_general": "The crystal is relaxed with density functional theory in VASP, a plane-wave PAW code, using LAK, a meta-GGA functional, with spin. DFT starts from a learned potential's guess (PET-MAD or PET-OMat) where that lies near the starting structure, and from the starting structure too where the guess goes far. A few collinear magnetic orders are tried wherever a moment survives, and the relaxation keeps the starting symmetry unless such an order lowers it. All this is at 0 K, for perfectly ordered crystals, without zero-point energy, spin–orbit coupling, a Hubbard U or long-range dispersion forces. VASP gives the energies, forces and stresses, and our own optimiser moves the atoms and the cell, with the stress corrected for the finite cutoff."}, "values": {"volume_Å3_per_atom": 10.08, "density_g_per_cm3": 3.25, "formation_energy_eV_per_atom": -1.758, "band_gap_eV": 1.91, "least_direct_gap_eV": 2.02, "magnetic_order": "ferrimagnetic", "net_spin_moment_μB_per_formula_unit": 0.33, "largest_atomic_spin_moment_μB": 0.74}, "structure": {"cell": {"a": 14.653, "c": 7.806}, "sites": [["Cu", "18f", 0.0037, 0.4063, 0.435], ["H", "18f", 0.0258, 0.15, 0.9483], ["H", "18f", 0.0639, 0.8896, 0.1932], ["Si", "18f", 0.0418, 0.8252, 0.5419], ["O", "18f", 0.0196, 0.7206, 0.4377], ["O", "18f", 0.0454, 0.8632, 0.0764], ["O", "18f", 0.0676, 0.5598, 0.3829], ["O", "18f", 0.0711, 0.1802, 0.4185]], "relaxed_in": "LAK", "starting_structure": "a measured one from the Crystallography Open Database", "before_relaxation": {"space_group": "R-3", "cell": {"a": 14.566, "c": 7.778}, "sites": [["Cu", "18f", 0.0039, 0.4065, 0.437], ["H", "18f", 0.04, 0.146, 0.941], ["H", "18f", 0.053, 0.891, 0.18], ["Si", "18f", 0.0418, 0.8244, 0.5413], ["O", "18f", 0.0188, 0.7193, 0.4359], ["O", "18f", 0.0398, 0.8578, 0.0785], ["O", "18f", 0.0656, 0.5588, 0.3806], ["O", "18f", 0.0715, 0.1809, 0.4173]]}}, "measured": ["Measured at an unlisted temperature: a = 14.566 Å and c = 7.778 Å (Ribbe et al., American Mineralogist 62, 807, 1977; COD 9000576). The relaxed volume is 1.6% larger. In the measured cell, the relaxed fractional coordinates put every atom but H within 0.09 Å of its measured place, and every H within 0.25 Å. A measured place of H is often rough, above all where it was found with X-rays, which hardly see H and put it too near the atom that it is bonded to."], "notes_on_the_results": {"notes": ["Relaxed CuSiO₃·H₂O: space group R-3, 48 atoms in the primitive cell, 10.08 Å³ per atom, 3.25 g/cm³", "Neighbours: Cu has 5 O (4 at 1.97 to 2.00 and 1 at 2.52 Å) [1 more O at 2.74 Å]. H1 and H2 have 1 O at 0.97 to 0.98 Å, and face 1 O at 1.76 to 1.87 Å (O–H···O 156 to 172°). Si has 4 O (1 at 1.61, 1 at 1.62 and 2 at 1.65 Å) [SiO₄ tetrahedron, angles 106 to 113°]. O1 and O3 have 1 Si at 1.61 to 1.62 Å and 2 Cu at 1.97 to 2.00 Å. O2 has 2 H at 0.97 and 0.98 Å (109° apart) and 1 Cu at 2.52 Å. O4 has 2 Si at 1.65 Å (130° apart). The shortest Cu–Cu distance is 2.98 Å, Si–Si 2.99 Å and Cu–Si 3.12 Å.", "DFT ends in this structure both from the starting structure and from a learned potential's guess.", "Formation energy: −1.758 eV per atom, from fcc Cu (space group Fm-3m), H₂ molecules, Si (space group Fd-3m) and O₂ molecules.", "Magnetism: undecided, since a doubled cell would be over our limit of 80 atoms, and so no order that alternates from cell to cell was tried. The results here are for the lowest order that was found without doubling the cell, which is ferrimagnetic, with a net moment of 0.33 μB per formula unit (μ₀M = 0.048 T). Spins are parallel out to 2.98 Å, and opposed in 2/3 of the Cu–Cu pairs at 3.17 Å. The moments within atomic spheres, whose radii are about 0.4 of each atom's shortest bond and so grow with it, are Cu 0.74 and −0.74; O1 0.11 and 0.00; O3 0.10 and −0.10 μB.", "This is the lowest state found from four collinear starts. On the structure relaxed from parallel spins, rougher runs with fewer k-points give the states these energies in meV per Cu, by the share of Cu–Cu pairs that are opposed: this order (none at 2.99 Å and 2/3 at 3.16 Å), −0.7; parallel, 0; all at 2.99 Å and none at 3.16 Å, +0.1; no moments, +501. With each relaxed and with the full k-points, this state lies 3.9 meV per Cu below parallel spins. In the list, the state at +501 is a metal.", "This order shifts atoms by up to 0.01 Å, which is averaged out in the structure above. Before that averaging, 1/3 of Cu has 5 O (4 at 1.97 to 2.00 and 1 at 2.49 Å) and 2/3 has 5 O (4 at 1.97 to 2.00 and 1 at 2.53 Å).", "Band gap (LAK): 1.91 eV, from the top of the valence bands at a point near k = (0.81, −0.55, 0.31) in the majority spin to the bottom of the conduction bands at Γ in the other. The least direct gap within one spin is 2.02 eV, at a point near k = (0.11, 0.06, 0.43). Here k is in the reciprocal axes of the conventional cell."]}, "run_times": {"this_calculation": ["The learned potential PET-MAD, first guess at the structure, which DFT may not use (48 atoms): 19 s on 4 vCPUs (Intel Xeon).", "VASP, LAK single point, 5 runs (48 atoms, 3×3×3 k-mesh, spin-polarised, light settings): 5.3 to 17 min each on 16 vCPUs (AMD EPYC), summing to 45 min.", "VASP, LAK single point (48 atoms, 3×3×3 k-mesh, light settings): 8.3 min on 4 vCPUs (AMD EPYC).", "The learned potential PET-OMat, finite-difference Hessian to precondition DFT's relaxation, 6 runs (48 atoms): 18 to 29 s each on 4 vCPUs (AMD EPYC), summing to 2.2 min.", "VASP, LAK relaxation, 3 runs (48 atoms, spin-polarised): from 37 min (2×2×2 k-mesh, 12 steps) to 70 min (3×3×3 k-mesh, 9 steps) on 16 vCPUs, summing to 2.5 h.", "VASP, LAK relaxation, 3 runs (48 atoms, spin-polarised): from 20 min (54 k-points, 3 steps) to 73 min (48 k-points, 7 steps) on 32 vCPUs (AMD EPYC), summing to 2.7 h.", "VASP, LAK single point with band energies (48 atoms, 48 k-points, bands at 199 k-points, spin-polarised): 1.9 h on 32 vCPUs (AMD EPYC).", "Together these used 200 vCPU-hours."]}}